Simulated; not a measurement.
{"formula": "AgMn3I8", "space_group": "C2/m", "property": "Bader charges", "method": {"name": "r²SCAN+U+rVV10 (U = 1.7 eV on Mn), with Bader's analysis of the density", "program": "our DFT code", "known_error": "In our tests on over 100 crystals, our DFT code's and VASP's mean charges of an element differed by 0.01 e in the median, and by about 0.3 e at most, in perchlorates, where our DFT code's match a calculation with all the electrons."}, "notes": ["Sites are numbered by element in the order of the structure's list, and are given only where an element's atoms differ by 0.05 e or more.", "A Bader charge is not an oxidation state: in a salt it's usually smaller, and in an alloy it also counts how the atoms share the space.", "Our own script averages the atoms' charges, and gives any maximum of the density on a bond between two like atoms of a non-metal or metalloid to those atoms.", "Electrons between the atoms, as in an electride, count as an atom's unless the density has a maximum there.", "The values leave out spin–orbit coupling.", "The remaining notes are on the crystal's structure and ground state.", "r²SCAN+U+rVV10 can choose the wrong magnetic order, or give one to a crystal that really has none."], "caution": "The crystal's structure or ground state is in some doubt; see the notes after the results.", "structure": {"cell": {"a": 14.311, "b": 8.279, "c": 8.319, "beta": 125.17}, "sites": [["Ag", "2a", 0, 0, 0], ["Mn", "2b", 0, 0.5, 0], ["Mn", "4e", 0.25, 0.25, 0], ["I", "4i", 0.2508, 0, 0.2456], ["I", "4i", 0.2504, 0, 0.7526], ["I", "8j", 0.0025, 0.2549, 0.7534]], "relaxed_in": "r²SCAN+U+rVV10 (U = 1.7 eV on Mn)", "starting_structure": "a calculated one from the Alexandria database"}, "values": {"mean_charges_e": {"Ag": 0.43, "Mn": 1.21, "I": -0.51}, "charges_of_unlike_sites_e": {"I1": -0.48, "I2": -0.6, "I3": -0.48}, "mean_basin_volumes_Å3": {"Ag": 19.2, "Mn": 13.4, "I": 42.9}}, "ground_state": {"method": "r²SCAN+U+rVV10", "program": "our DFT code", "energy_above_hull_meV_per_atom": 19, "magnetic_order": "ferromagnetic", "kind_of_order_is_decided_in_this_method": false}, "notes_on_the_results": {"notes": ["The remaining notes are on the crystal's structure and ground state.", "The crystal's structure is within 0.1 Å of space group R-3m.", "The magnetic order is undecided, since the lowest states are too close to rank with confidence.", "The ground state's Fermi level lies about 0.3 eV below a gap of about 2.5 eV, with 1 hole between them for every 12 atoms.", "The crystal comes out as a metal with its U, which suits insulators: a U favours moments, and an order of charges or orbitals that would open a gap can be missed.", "Spin–orbit coupling takes the ground state's density of states at the Fermi level from 0.36 to 0.53 per eV per atom. So large a change may come from a sharp peak, and is then unreliable."]}, "run_times": {"this_property": ["Our DFT code, r²SCAN+U+rVV10 single point with Bader charges (12 atoms, 6×6×6 k-mesh, spin-polarised): 2.4 min on 16 vCPUs (Intel Xeon)."]}}